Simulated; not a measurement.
{"formula": "SrGa2O4", "space_group": "P2_1/c", "property": "Seebeck coefficient against doping and temperature", "of": {"carriers": "electrons"}, "method": {"name": "Boltzmann equation at a constant relaxation time, on r²SCAN's bands with spin–orbit coupling", "program": "The DFT code and BoltzTraP2 26.3.1", "known_error": "In our only tests with gaps over 1 eV in r²SCAN, on three oxides and TiCoSb, whose gaps reach 2.2 eV, it fell short of all 14 measured coefficients, typically by a third. Our checks add no k-points between the lines that a note describes, so a value can occasionally be off by several times what they show, above all where many bands cross near an edge, as in a supercell."}, "notes": ["Each mass is that of one parabolic band with as many electrons and the same conductivity or Seebeck coefficient.", "The values without an axis are for grains of all orientations side by side. In so low a symmetry the axes are the conductivity's principal ones, which are found anew at each doping and temperature.", "While one sign of carrier conducts, the coefficient depends on how the relaxation time changes with energy, and not on its length. The second set of values has scattering in proportion to the density of states, which in doped crystals missed measurements by more, nearly always falling short, and sometimes had the wrong sign.", "The highest power factor is sought among the dopings of 10¹⁷ to 10²¹ per cm³ that give the coefficient the carriers' own sign, and leave the Fermi level within 0.5 eV of the gap.", "Doping only moves the Fermi level in the static crystal's bands, which is crude at 10²¹ per cm³. Phonon drag and polarons are left out, and whether the crystal can be so doped or so heated isn't calculated.", "The remaining notes are on the crystal's structure and ground state.", "The gap in r²SCAN is typically 20 to 30% too narrow, by our tests."], "structure": {"cell": {"a": 8.387, "b": 8.99, "c": 10.687, "beta": 93.98}, "sites": [["Sr", "4e", 0.0041, 0.2119, 0.3692], ["Sr", "4e", 0.4639, 0.7374, 0.151], ["Ga", "4e", 0.1777, 0.0559, 0.1402], ["Ga", "4e", 0.2201, 0.5645, 0.3697], ["Ga", "4e", 0.2945, 0.1078, 0.6206], ["Ga", "4e", 0.3043, 0.5948, 0.8901], ["O", "4e", 0.0212, 0.0114, 0.8203], ["O", "4e", 0.1524, 0.2439, 0.076], ["O", "4e", 0.2173, 0.5647, 0.0419], ["O", "4e", 0.2261, 0.7495, 0.2926], ["O", "4e", 0.2594, 0.5859, 0.5395], ["O", "4e", 0.2829, 0.0792, 0.2983], ["O", "4e", 0.3516, 0.0585, 0.7859], ["O", "4e", 0.4903, 0.161, 0.5669]], "relaxed_in": "r²SCAN", "starting_structure": "a calculated one from the Materials Project"}, "values": {"net_doping_per_cm3": [1e+18, 1e+19, 1e+20, 1e+21], "seebeck_coefficient_microvolt_per_K": {"300 K": [-368, -181, -53, null], "600 K": [-458, -264, -100, null], "900 K": [-512, -316, -139, null]}, "seebeck_coefficient_with_scattering_by_density_of_states_microvolt_per_K": {"300 K": [-323, -141, -32, null], "600 K": [-410, -218, -66, null], "900 K": [-462, -267, -97, null]}, "seebeck_coefficient_by_axis_microvolt_per_K": {"best conducting": {"300 K": [-367, null, -53, null], "600 K": [-458, -264, -100, null], "900 K": [-512, -316, -139, null]}, "second": {"300 K": [-368, -181, -53, null], "600 K": [-458, -264, -100, null], "900 K": [-512, -316, -140, null]}, "third": {"300 K": [null, -180, -53, null], "600 K": [-458, -264, -100, null], "900 K": [-512, -316, -139, null]}}, "conductivity_over_relaxation_time_1e18_per_ohm_m_s": {"300 K": [0.074, 0.73, 6.9, null], "600 K": [0.071, 0.71, 6.7, null], "900 K": [0.069, 0.69, 6.6, null]}, "conductivity_over_relaxation_time_by_axis_1e18_per_ohm_m_s": {"best conducting": {"300 K": [0.077, null, 7.1, null], "600 K": [0.074, 0.74, 7.0, null], "900 K": [0.072, 0.72, 6.9, null]}, "second": {"300 K": [0.075, 0.75, 7.0, null], "600 K": [0.073, 0.73, 6.9, null], "900 K": [0.071, 0.71, 6.8, null]}, "third": {"300 K": [null, 0.68, 6.4, null], "600 K": [0.067, 0.66, 6.3, null], "900 K": [0.064, 0.64, 6.1, null]}}, "fermi_level_above_the_conduction_band_bottom_eV": {"300 K": [-0.04, 0.03, 0.2, null], "600 K": [-0.15, -0.02, 0.19, null], "900 K": [-0.27, -0.08, 0.17, null]}, "conductivity_mass_in_electron_masses": {"300 K": [0.38, 0.39, 0.41, null], "600 K": [0.4, 0.4, 0.42, null], "900 K": [0.41, 0.41, 0.43, null]}, "seebeck_mass_in_electron_masses": {"300 K": [0.37, 0.38, 0.39, null], "600 K": [0.38, 0.38, 0.39, null], "900 K": [0.38, 0.39, 0.39, null]}, "highest_power_factor_over_relaxation_time_1e10_W_per_m_K2_s": {"300 K": 2.5, "600 K": 7.0, "900 K": 13}, "doping_at_that_power_factor_per_cm3": {"300 K": 2e+19, "600 K": 6e+19, "900 K": 1e+20}, "seebeck_coefficient_at_that_power_factor_microvolt_per_K": {"300 K": -132, "600 K": -134, "900 K": -132}, "gap_of_these_bands_eV": 3.85}, "ground_state": {"method": "r²SCAN", "program": "dft", "energy_above_hull_meV_per_atom": 0, "magnetic_order": "none"}, "notes_on_the_results": {"notes": ["The bands have a gap of 3.85 eV, against a gap of 3.85 eV without spin–orbit coupling.", "Within 0.3 eV of their bottom, the conduction bands have minima at Γ (one valley).", "The sums count the calculated bands' states within 1.2 eV of the band edges, with BoltzTraP2's limit on the Fermi function's argument (fd._FD_XMAX) set to 60. For the second set, our script finds the mean squared velocity at each energy in bins of 0.005 meV, on up to eight randomly shifted k-meshes.", "BoltzTraP2 interpolated the bands from 301 k-points that symmetry leaves distinct, and misses further points near the edges by about 1 meV. The crystal's lattice planes lie up to 10.7 Å apart, so each k-point near a band edge was put on a line of 12 across the zone, at right angles to those planes. As a check, the sums were repeated with lines of half as many, and with a Fourier series that is smoother from one line to the next, each time with other random shifts. That changes the given tables of Seebeck coefficients and conductivities by 5% or less, with a coefficient's size taken as at least 86 μV/K and at most 500. Any that it changes by over 5%, or doesn't give, is null, as is an axis's coefficient wherever its conductivity is. So is any mass or power factor that rests on one, or itself changes by over 10%, or whose best doping isn't settled.", "A Seebeck coefficient is also null where the Fermi level would lie over 0.5 eV beyond the gap, which wasn't calculated."]}, "run_times": {"this_property": ["r²SCAN+SOC single point with band energies, 3 runs (56 atoms, 12 k-points): from 2.2 min (bands at 20 k-points) to 3.4 min (bands at 63 k-points) on 16 vCPUs (AMD EPYC), summing to 8.5 min.", "r²SCAN+SOC single point with band energies, 3 runs (56 atoms, 12 k-points): from 4.9 min (bands at 68 k-points) to 5.1 min (bands at 69 k-points) on 16 vCPUs (Intel Xeon), summing to 15 min.", "BoltzTraP2, band interpolation and Boltzmann transport, 3 runs (56 atoms, 45 bands): from 12 s to 40 s (both of those: 301 irreducible k-points) on 4 vCPUs, summing to 92 s.", "BoltzTraP2, band interpolation and search for valleys (56 atoms, 45 bands, 101 irreducible k-points): 3 s on 4 vCPUs (AMD EPYC).", "Together these used 6.3 vCPU-hours."]}}